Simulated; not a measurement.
{"formula": "CaZr2TeO8", "space_group": "Cmmm", "property": "point defect", "of": {"defect": "Nb on Zr's site"}, "method": {"name": "r²SCAN supercell at one k-point, searched from several starting structures in PBEsol, relaxed in VASP, given its energies by single points in our DFT code, corrected for its size, and set against HSE06's band edges", "program": "VASP 6.6.1 for the supercells' structures, with our DFT code for their energies, our DFT code for the band edges and the permittivity, and pydefect 0.10.1 for the correction", "known_error": "Twenty donors' levels were 0.15 eV from measured ones on average, but the seven deeper than 0.1 eV were 0.4 off and the worst 1.4; formation energies were 0.5 eV off for Schottky and Frenkel pairs, nearly all in halides, and a like calculation of neutral oxygen vacancies was 0.8 eV off. All those tests but the oxygen vacancies' had VASP's energies for the supercells, and not our DFT code's. The cells weren't relaxed again in our DFT code, which would usually change the energies only slightly."}, "notes": ["Charges from +1 to −1 were calculated, in a supercell of 48 atoms whose images lie 9.5 Å apart. There, at one mean-value k-point, away from Γ, VASP relaxed eleven defect structures with PBEsol, and then, with r²SCAN, the best at each charge that the defect held. A relaxation stops, often at its first step in the second functional, once it is predicted to gain under 4 meV more in the first or 8 meV in the second, and that gain is counted. One that runs out of steps may have up to 50 meV left. The size correction (after Kumagai and Oba) uses a static permittivity of 15.9 to 19.2 by axis.", "Where Nb has a partly filled d or f shell, its levels are less sure, since r²SCAN misplaces such a shell.", "Each charge's spin was chosen at a k-point that splits degenerate levels, and in PBEsol unless another came close there, so a higher one may be the true one. Only the nearest neighbours are listed, so longer bonds may be left out. HSE06 often makes so wide a gap too narrow, by a few tenths of an eV or, in the widest, by over 2 eV, so levels may lie further from one edge or both than is given, and one just inside the true gap may be missed. The edges' error also passes into the formation energies of charged states, and of those with a shallow or localised carrier.", "The remaining notes are on the crystal's structure and ground state.", "The gap in r²SCAN is typically 20 to 30% too narrow, by our tests."], "caution": "Some of these results are doubtful; see the notes after them.", "structure": {"cell": {"a": 6.759, "b": 6.889, "c": 6.605}, "sites": [["Ca", "2a", 0, 0, 0], ["Zr", "4l", 0, 0.5, 0.2442], ["Te", "2d", 0, 0, 0.5], ["O", "4i", 0, 0.3204, 0], ["O", "4j", 0, 0.285, 0.5], ["O", "8o", 0.195, 0, 0.2894]], "relaxed_in": "r²SCAN", "starting_structure": "a calculated one from the Alexandria database"}, "values": {"host_band_gap_eV": 3.94, "stable_charges": null, "transition_levels": [{"charges": "+1/0", "above_valence_band_eV": null, "below_conduction_band_eV": null}, {"charges": "0/-1", "above_valence_band_eV": null, "below_conduction_band_eV": null}], "formation_energy_with_fermi_level_at_valence_band_top_eV": {"+1": -1.94, "0": null, "-1": 4.14}, "formation_energy_with_fermi_level_in_mid_gap_eV": 0.03, "growth_for_these_energies": {"favours_the_defect": "most", "chemical_potentials_from_elements_at_0_K_eV": {"Nb": -7.62, "Zr": -9.03}, "in_equilibrium_with": ["the phases into which the crystal would decompose, in its place", "O₂ gas at 1000 K and 1 bar", "solid CaZrTeO₆ from our own calculations", "solid CaNb₂O₆ from the Materials Project", "solid CaTe₂O₅ from the Materials Project"]}, "unpaired_electrons": {"+1": 0, "0": 1, "-1": 0}}, "ground_state": {"method": "r²SCAN", "program": "our DFT code", "energy_above_hull_meV_per_atom": 63, "magnetic_order": "none"}, "notes_on_the_results": {"notes": ["Aligned by the mean electrostatic potential, HSE06's valence-band top lies 0.80 eV below r²SCAN's, and its conduction-band bottom 0.34 eV above r²SCAN's, whose gap is 2.80 eV with the supercell's settings. These values leave out spin–orbit coupling, which hardly changes the ground state's gap. Unless it is said below, a deep level stays put while those edges move, so its depth changes by that edge's shift.", "The formation energies and levels are from single points in our DFT code with r²SCAN, at the same k-point, on the structures that VASP relaxed: the perfect cell's and the defect's at charges of +1, 0 and −1, and also as the trapped electron distorts it. The elements' energies are our DFT code's too, as the chemical potentials are. The structures, the spins, the orbitals that decide which states count and the relaxation that follows a capture are VASP's. So are r²SCAN's own gap and band edges above.", "At a charge of +1, it has 6 O at 1.94 to 2.16 Å, where Zr had 6 O at 2.03 to 2.25 Å. At a charge of −1, it has 6 O at 1.90 to 2.20 Å, where Zr had 6 O at 2.03 to 2.25 Å. At a charge of 0 the defect has the localised electron. 26% of its orbital is on one Te, with 54% in all on six O nearby. The Te's 6 bonds to O, of 1.91 to 1.96 Å, lengthen by between 0.04 and 0.19 Å.", "These energies put the crystal 63 meV per atom above its competing phases of other formulas, so it is taken as level with them, which narrows the chemical potentials' range or fixes them.", "The following capture's numbers are only for information, and aren't settled, since the energy of one of its two charges isn't. At a charge of 0 the defect can capture a hole from the valence-band top, which frees 3.00 eV. The atoms then move, by 1.4 amu^½ Å in mass-weighted distance, and give 1.34 eV to phonons, so the emission peaks at 1.66 eV. Of that relaxation, 0.38 eV is the correction for the cell's size, mostly for the ions' polarisation beyond it. The motion and its forces are only those within the cell. By the forces that set off that motion, the phonons' mean energy is 78 meV, and so the Huang–Rhys factor is 17. That makes the band 0.76 eV wide at half its height in the cold, and 0.80 eV at 300 K. The two states' parabolas cross 0.52 eV up, which is the classical barrier to capture without light. Any error in HSE06's gap passes into these energies.", "At a charge of 0 the electron is loosely trapped. In our tests such ones came out up to 1.1 eV deeper than in HSE06, so that charge's energy and levels aren't settled.", "These numbers aren't settled, and are only for information. The charges that came out stable are +1, 0 and −1. With the Fermi level at the valence-band top, the formation energy came out at 1.07 eV at a charge of 0. A localised carrier's energy is from an orbital of the distorted cell without it, and moves with its band edge from r²SCAN to HSE06. Counted from the valence-band top, the runs put the level (+1/0) at 3.00 eV and the level (0/−1) at 3.07 eV.", "O₂ is taken as no richer than at 1000 K and 1 bar, and all else is at 0 K. With the Fermi level less than 1.94 eV above the valence-band top its energy is below zero, so it would form until it had pushed the Fermi level back. No growth is in equilibrium with so unstable a crystal. Its own atoms' chemical potentials are on average 0.06 eV higher than those that are used, and one element's may be many times that, which would shift the formation energies, but not the levels."]}, "run_times": {"this_property": ["Our DFT code, r²SCAN single point (12 atoms, 72 k-points): 8 s on 4 vCPUs (Intel Xeon).", "Our DFT code, HSE06 single point (12 atoms, 64 k-points): 36 s on 16 vCPUs (Intel Xeon).", "Our DFT code, r²SCAN single point with band energies (12 atoms, 108 k-points, bands at 4 k-points): 10 s on 4 vCPUs (Intel Xeon).", "Our DFT code, r²SCAN DFPT Γ-point phonons, permittivity and Born charges with their ground state (12 atoms, 72 k-points, further k-points of its own for the field's response): 27 s on 16 vCPUs (AMD EPYC).", "pydefect, finite-size charge corrections, 17 runs: 2 to 4 s each on 4 vCPUs (AMD EPYC), summing to 46 s.", "Our DFT code, r²SCAN single point, 5 runs (48 atoms, 1 k-point): from 14 s to 26 s (spin-polarised) on 4 vCPUs (Intel Xeon), summing to 87 s.", "Our DFT code, r²SCAN single point with band energies (12 atoms, 108 k-points, bands at 14 k-points): 9 s on 4 vCPUs (Intel Xeon).", "Its runs, timed or not, include those on the perfect crystal, and any on an element, but not those behind its hull of competing phases."]}}